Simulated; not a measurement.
{"formula": "LiYMo3O8", "space_group": "P3m1", "property": "magnetic ground state among collinear orders", "method": {"name": "r²SCAN+U (U = 2.7 eV on Mo)", "program": "our DFT code", "known_error": "On oxides and halides with a U in our tests, it told rightly whether a magnet has a net moment or is an antiferromagnet in 158 of 184, missed measured ordered moments by 0.3 μB on average, and gave an order to 10 of 11 that really have none. Its competing phases and elements may have used one too. Put on one zero, their energies agreed within 0.13 meV per atom in nine of ten, but about one magnetic run in fifty ended in another state."}, "notes": ["The moments are spins alone, and a site's is that within a sphere whose radius is about 0.4 of its atom's shortest bond. That holds only a third to three quarters of a 4d or 5d ion's spin.", "A label such as O1 counts that element's sites, in the structure's order.", "In r²SCAN+U, our DFT code puts Mo₂O₃, of which our lists have no measured sample, 0.2 eV per Mo below a mixture of Mo and MoO₂, with the metal at its fitted energy. VASP, whose U acts on other orbitals, puts it 0.1 eV above. So the energy of a reaction in which trivalent Mo changes its valence is unsure by a few tenths of an eV per Mo, which can bear on the energy above the hull.", "The gap in r²SCAN+U may be too narrow, but a U on Mo or W can also open a gap in a crystal that is really a metal."], "caution": "Some of these results are doubtful; see the notes after them.", "structure": {"cell": {"a": 6.094, "c": 4.976}, "sites": [["Li", "1a", 0, 0, 0], ["Y", "1b", "1/3", "2/3", 0.0587], ["Mo", "3d", 0.829, 0.171, 0.563], ["O", "1a", 0, 0, 0.3525], ["O", "1c", "2/3", "1/3", 0.7939], ["O", "3d", 0.1529, 0.8471, 0.7958], ["O", "3d", 0.5035, 0.4965, 0.3552]], "relaxed_in": "r²SCAN+U (U = 2.7 eV on Mo)", "starting_structure": "a calculated one from the Materials Project"}, "values": {"magnetic_order": "antiferromagnetic", "kind_of_order_is_decided_in_this_method": false, "net_moment_μB_per_formula_unit": 0.0, "site_moments_μB": {"Mo": [1.08, -1.08], "O1": [0.03, -0.03], "O2": [0.05, -0.05]}, "list_of_orders": [{"order": "the ground state's order (spins opposed in 2/3 of the Mo–Mo pairs at 3.04 Å, 2/3 at 3.16 Å, none at 4.85 Å and 1/3 at 5.37 Å)", "energy_meV_per_magnetic_atom": -17.5}, {"order": "spins opposed in 2/3 of the Mo–Mo pairs at 3.04 Å, 2/3 at 3.16 Å, all at 4.85 Å and 1/3 at 5.37 Å", "energy_meV_per_magnetic_atom": -17.3}, {"order": "spins opposed in 2/3 of the Mo–Mo pairs at 3.04 Å, 2/3 at 3.16 Å, none at 4.85 Å and 2/3 at 5.37 Å", "energy_meV_per_magnetic_atom": -14.4}, {"order": "spins opposed in none of the Mo–Mo pairs at 3.04 Å, 2/3 at 3.16 Å, none at 4.85 Å and 2/3 at 5.37 Å", "energy_meV_per_magnetic_atom": -11.3}, {"order": "parallel spins", "energy_meV_per_magnetic_atom": 0}]}, "ground_state": {"method": "r²SCAN+U", "program": "our DFT code", "energy_above_hull_meV_per_atom": 83}, "notes_on_the_results": {"notes": ["A second start reached a lower form with another magnetic state, so the kind of order isn't decided.", "By their coarse meshes of k-points, the list's energies can be several meV off.", "Started from a learned potential's guess instead, DFT relaxes the crystal into another form, with space group P3m1 and 11.54 Å³ per atom, which is 3 meV per atom lower. That form has no moments.", "Spins are opposed in 2/3 of the Mo–Mo pairs at 2.97 Å and in 2/3 at 3.13 Å. The spins form (110) layers 1.5 Å apart, two up and two down.", "This is the lowest state found from ten collinear starts. The list's distances and energies, per Mo, are from rougher runs with fewer k-points, on the structure relaxed from parallel spins. With the two compared states relaxed and with the full k-points, this state lies 48 meV per Mo below parallel spins. The list leaves out further states, from −11.1 up.", "In its magnetic order, a distortion strains the crystal by up to 0.9% and shifts atoms by up to 0.06 Å, which is averaged out in the structure that is given.", "The electrons with a U may settle in several states, and this is the lowest that a search found in this cell.", "A U works against bonds between atoms of Mo or W, and favours moments in their place: in our tests with r²SCAN, it removed the pairs of MoO₂'s measured structure, and took the real La₂Mo₂O₇ from 9 to 67 meV per atom above the hull. Here such atoms have moments and lie near enough to bond, so those moments, the structure and any gap may be false, and the crystal may seem more stable than it is."]}}